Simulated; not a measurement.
{"formula": "LaCuOSe", "space_group": "P4/nmm", "property": "relaxed structure and ground state", "method": {"name": "PBE0", "program": "dft", "in_general": "The crystal is relaxed with density functional theory in a plane-wave PAW code, using PBE0, a hybrid functional with a quarter of exact exchange, with spin. DFT starts from a learned potential's guess (PET-MAD or PET-OMat) where that lies near the starting structure, and from the starting structure too where the guess goes far. A few collinear magnetic orders are tried wherever a moment survives, and the relaxation keeps the starting symmetry unless such an order lowers it. All this is at 0 K, for perfectly ordered crystals, without zero-point energy, spin–orbit coupling, a Hubbard U or long-range dispersion forces. Here r²SCAN relaxes each crystal first and searches its magnetic orders. PBE0 then relaxes it again on a coarser k-mesh, and its energy is corrected to the usual mesh by the change that r²SCAN shows between the two. In HSE06, where we tested it, that leaves an error of about 2 meV per atom in an insulator, and up to 20 in a metal. Where both functionals give a crystal no moments and a gap of over 0.15 eV, and r²SCAN shows that the coarser mesh displaces its structure, that is corrected in the same way."}, "values": {"volume_Å3_per_atom": 18.22, "density_g_per_cm3": 6.78, "formation_energy_eV_per_atom": -2.23, "band_gap_eV": 3.37, "least_direct_gap_eV": 3.37, "magnetic_order": "none"}, "structure": {"origin_choice": 2, "cell": {"a": 4.058, "c": 8.85}, "sites": [["La", "2c", 0.25, 0.25, 0.3618], ["Cu", "2a", 0.75, 0.25, 0], ["O", "2b", 0.75, 0.25, 0.5], ["Se", "2c", 0.25, 0.25, 0.8305]], "relaxed_in": "PBE0", "starting_structure": "a measured one from the Crystallography Open Database", "before_relaxation": {"space_group": "P4/nmm", "origin_choice": 2, "cell": {"a": 4.067, "c": 8.798}, "sites": [["La", "2c", 0.25, 0.25, 0.3602], ["Cu", "2a", 0.75, 0.25, 0], ["O", "2b", 0.75, 0.25, 0.5], ["Se", "2c", 0.25, 0.25, 0.8302]]}}, "measured": ["Measured at an unlisted temperature: a = 4.067 Å and c = 8.798 Å (Ueda and Hosono, Thin Solid Films 411, 115, 2002; COD 1532344). The relaxed volume is 0.1% larger. In the measured cell, the relaxed fractional coordinates put every atom within 0.02 Å of its measured place."], "notes_on_the_results": {"notes": ["Relaxed LaCuOSe: space group P4/nmm, 8 atoms in the primitive cell, 18.22 Å³ per atom, 6.78 g/cm³", "Neighbours: La has 4 O at 2.37 Å and 4 Se at 3.34 Å [1 more Se at 4.15 Å]. Cu has 4 Se at 2.52 Å and 4 Cu at 2.87 Å [CuSe₄ tetrahedron]. O has 4 La at 2.37 Å. Se has 4 Cu at 2.52 Å and 4 La at 3.34 Å. The shortest La–La distance is 3.77 Å and La–Cu 3.79 Å.", "Formation energy: −2.230 eV per atom, from double hcp La (space group P6_3/mmc), fcc Cu (space group Fm-3m), O₂ molecules and trigonal Se (space group P3_121).", "Magnetism: no moments.", "r²SCAN had relaxed the crystal to 18.14 Å³ per atom.", "Band gap (PBE0): 3.37 eV, direct, at Γ. On this structure r²SCAN's gap is 1.91 eV, and direct."]}, "run_times": {"this_calculation": ["r²SCAN single point, 4 runs (8 atoms): from 6 s (75 k-points) to 10 s (294 k-points) on 4 vCPUs (AMD EPYC), summing to 31 s.", "r²SCAN relaxation (8 atoms, 64 k-points, 5 steps): 7 s on 4 vCPUs (AMD EPYC).", "PBE0 relaxation (8 atoms, 75 k-points, 5 steps): 87 s on 16 vCPUs (Intel Xeon).", "r²SCAN single point with band energies, 2 runs (8 atoms, 64 k-points): 4 s (bands at 3 k-points) and 8 s (bands at 63 k-points) on 4 vCPUs (AMD EPYC).", "PBE0 single point with band energies (8 atoms, 64 k-points, bands at 3 k-points): 15 s on 16 vCPUs (AMD EPYC).", "Together these used 31 vCPU-minutes."]}}